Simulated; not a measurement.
{"formula": "Ca6HfS8", "space_group": "Fm-3m", "property": "Seebeck coefficient against doping and temperature", "of": {"carriers": "electrons"}, "method": {"name": "Boltzmann equation at a constant relaxation time, on HSE06's bands with spin–orbit coupling, as our own script fitted them to its levels and r²SCAN's", "program": "The DFT code and BoltzTraP2 26.3.1", "known_error": "In our only tests with gaps over 1 eV in r²SCAN, on three oxides and TiCoSb, whose gaps reach 2.2 eV, it fell short of all 14 measured coefficients, typically by a third."}, "notes": ["BoltzTraP2 interpolated the bands from 38 k-points that symmetry leaves distinct, and misses further points near the edges by about 1 meV.", "Each mass is that of one parabolic band with as many electrons and the same conductivity or Seebeck coefficient.", "While one sign of carrier conducts, the coefficient depends on how the relaxation time changes with energy, and not on its length. The second set of values has scattering in proportion to the density of states, which in doped crystals missed measurements by more, nearly always falling short, and sometimes had the wrong sign.", "Doping only moves the Fermi level in the static crystal's bands, which is crude at 10²¹ per cm³. Phonon drag and polarons are left out, and whether the crystal can be so doped or so heated isn't calculated.", "The remaining notes are on the crystal's structure and ground state.", "The gap in r²SCAN is typically 20 to 30% too narrow, by our tests."], "values": {"net_doping_per_cm3": [1e+18, 1e+19, 1e+20, 1e+21], "seebeck_coefficient_microvolt_per_K": {"300 K": [-514, -319, -148, -45], "600 K": [-621, -424, -234, -85], "900 K": [-679, -481, -287, -115]}, "seebeck_coefficient_with_scattering_by_density_of_states_microvolt_per_K": {"300 K": [-445, -252, -94, -22], "600 K": [-550, -354, -171, -44], "900 K": [-610, -413, -222, -65]}, "conductivity_over_relaxation_time_1e18_per_ohm_m_s": {"300 K": [0.042, 0.42, 4.1, 37], "600 K": [0.04, 0.4, 4.0, 36], "900 K": [0.038, 0.38, 3.8, 34]}, "fermi_level_above_the_conduction_band_bottom_eV": {"300 K": [-0.09, -0.02, 0.06, 0.26], "600 K": [-0.23, -0.11, 0.02, 0.25], "900 K": [-0.41, -0.23, -0.04, 0.22]}, "conductivity_mass_in_electron_masses": {"300 K": [0.66, 0.67, 0.69, 0.76], "600 K": [0.7, 0.7, 0.71, 0.78], "900 K": [0.74, 0.74, 0.75, 0.83]}, "seebeck_mass_in_electron_masses": {"300 K": [1.2, 1.2, 1.3, 1.5], "600 K": [1.3, 1.3, 1.4, 1.5], "900 K": [1.4, 1.4, 1.4, 1.4]}, "highest_power_factor_over_relaxation_time_1e10_W_per_m_K2_s": {"300 K": 9.8, "600 K": 29, "900 K": 48}, "doping_at_that_power_factor_per_cm3": {"300 K": 3e+20, "600 K": 4e+20, "900 K": 6e+20}, "seebeck_coefficient_at_that_power_factor_microvolt_per_K": {"300 K": -99, "600 K": -130, "900 K": -149}, "with_a_coefficient_of_at_least_100_microvolt_per_K": {"highest_power_factor_over_relaxation_time_1e10_W_per_m_K2_s": {"300 K": 9.8}, "doping_at_that_power_factor_per_cm3": {"300 K": 2e+20}, "seebeck_coefficient_at_that_power_factor_microvolt_per_K": {"300 K": -100}}, "gap_of_these_bands_eV": 3.21}, "structure": {"cell": {"a": 11.3}, "sites": [["Ca", "24d", 0, 0.25, 0.25], ["Hf", "4a", 0, 0, 0], ["S", "8c", 0.25, 0.25, 0.25], ["S", "24e", 0.2283, 0, 0]], "relaxed_in": "r²SCAN", "starting_structure": "a calculated one, made by putting other elements into a structure from the Materials Project or the Crystallography Open Database and relaxing it with the learned potential PET-OMat"}, "ground_state": {"method": "r²SCAN", "program": "dft", "energy_above_hull_meV_per_atom": 0, "magnetic_order": "none"}, "notes_on_the_results": {"notes": ["The bands are r²SCAN's, corrected by a fit to HSE06's own levels at 33 k-points. Near the edges the fit misses a point that is left out of it by about 1 meV, on average.", "The bands have a gap of 3.21 eV, against a gap of 2.61 eV in r²SCAN with spin–orbit coupling.", "Within 0.3 eV of their bottom, the conduction bands have minima at Γ (one valley, shared by 2 bands) and at Γ (one valley, 0.08 eV higher).", "The highest power factor is sought among the dopings of 10¹⁷ to 10²¹ per cm³ that give the coefficient the carriers' own sign, and leave the Fermi level within 0.5 eV of the gap. At 300 K its coefficient is under 100 μV/K in size, so the carriers' own conduction of heat would leave a poor thermoelectric."]}, "run_times": {"this_property": ["r²SCAN+SOC single point with band energies, 4 runs (15 atoms, 3×3×3 k-mesh): from 8 s (bands at 4 k-points) to 22 s (bands at 42 k-points) on 16 vCPUs (AMD EPYC), summing to 55 s.", "r²SCAN+SOC single point with band energies (15 atoms, 3×3×3 k-mesh, bands at 3 k-points): 21 s on 4 vCPUs (AMD EPYC).", "Gaussian-process model of a hybrid's correction to the bands, 3 runs: 1 to 2 s each on 4 vCPUs, summing to 5 s.", "HSE06+SOC single point with band energies, 3 runs (15 atoms, 16 k-points, light settings): from 56 s (bands at 9 k-points) to 68 s (bands at 12 k-points) on 32 vCPUs (AMD EPYC), summing to 3.2 min.", "BoltzTraP2, band interpolation and Boltzmann transport (15 atoms, 13 bands, 38 irreducible k-points): 4 s on 4 vCPUs (Intel Xeon).", "BoltzTraP2, band interpolation and search for valleys (15 atoms, 13 bands, 38 irreducible k-points): 2 s on 4 vCPUs (Intel Xeon).", "Together these used 2.0 vCPU-hours."]}}